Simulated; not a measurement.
{"formula": "TmNi4In", "space_group": "F-43m", "property": "surface energy and work function", "of": {"face": "(1 1 0)", "terminations": ["TmNi2In, with 2 Ni at 1.23 Å beneath it as cut", "2 Ni, with TmNi2In at 1.23 Å beneath it as cut"]}, "method": {"name": "r²SCAN on a slab", "program": "our DFT code", "known_error": "In our r²SCAN tests, work functions were 0.2 eV too low on average and up to 0.7 (37 faces of 16 crystals), and five elements' mean surface energies within 21% of measurement; compounds' are untested."}, "notes": ["The slab has no spin, so any moment that Ni would take up at the face is left out.", "The surface stress is rough: in our test on one face of a metal, it went from 0.8 to 1.9 N/m with the mesh and the thickness.", "The cut breaks 20.6 Ni–In (2.87 Å), 20.6 Tm–Ni (2.88 Å), 17.6 Ni–Ni (2.43 to 2.47 Å) and 5.9 Tm–In (3.00 Å) bonds per nm², for the two new faces together.", "The slab's two sides differ, so its energy and stress are their means, and any pair of numbers is in the order of the terminations.", "The slab is bare and stoichiometric. A learned potential (PET-OMat) chose its cut and starting positions, from which r²SCAN relaxed it, with its middle held. A reconstruction may have been missed, and no other thickness was tried.", "The remaining notes are on the crystal's structure and ground state.", "Tm is calculated as trivalent, with its 4f electrons held in the core, so their moment and levels are left out. Its PAW file is pslibrary's, regenerated with an added f projector that was set by agreement with VASP."], "values": {"mean_surface_energy_J_per_m2": 1.86, "work_function_eV": [3.77, 4.12], "mean_tensile_surface_stress_averaged_over_directions_N_per_m": 1.5, "outer_atoms_move_out_from_slab_middle_A": [{"Tm": -0.04, "Ni": -0.24, "In": 0.06}, {"Ni": -0.23}]}, "structure": {"cell": {"a": 6.934}, "sites": [["Tm", "4a", 0, 0, 0], ["Ni", "16e", 0.6241, 0.6241, 0.6241], ["In", "4c", 0.25, 0.25, 0.25]], "relaxed_in": "r²SCAN", "starting_structure": "a measured one from the Crystallography Open Database", "slab": {"atoms": 30, "thickness_A": 12.3, "surface_cell": {"a": 4.9, "b": 6.93, "gamma": 90.0}}}, "ground_state": {"method": "r²SCAN", "program": "our DFT code", "energy_above_hull_meV_per_atom": 0, "magnetic_order_without_4f_moments": "none"}, "notes_on_the_results": {"notes": ["Another cut of this face gives 1.84 J/m²."]}, "run_times": {"this_property": ["The learned potential PET-OMat, first guess at the structure, which DFT may not use (6 atoms): 8 s on 4 vCPUs (Intel Xeon).", "The learned potential PET-OMat, screening and relaxations of candidate slabs, 3 runs (at most 112 atoms): from 44 s (1 face) to 2.7 min (7 faces) on 16 vCPUs (AMD EPYC), summing to 4.2 min.", "Our DFT code, r²SCAN relaxation in a fixed cell, 5 runs (cell with vacuum): from 25 s (24 atoms, 64 k-points, 4 steps) to 3.2 min (48 atoms, 40 k-points, 4 steps) on 16 vCPUs, summing to 8.6 min.", "Our DFT code, r²SCAN single point, 7 runs: from 46 s (24 atoms, 144 k-points, cell with vacuum) to 6.2 min (48 atoms, 84 k-points, cell with vacuum) on 16 vCPUs (Intel Xeon), summing to 19 min.", "Our DFT code, r²SCAN single point, 2 runs (6 atoms): 2.4 min (2,448 k-points) and 4.7 min (2,592 k-points) on 4 vCPUs (Intel Xeon).", "Together these used 8.9 vCPU-hours.", "These runs were for 5 cuts of its faces together."]}}